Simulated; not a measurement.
{"property": "core-level binding energies and their shifts (XPS)", "surface": "bare amorphous InGaZnO₄", "species": "MeOH (methanol), adsorbed whole. Its O is bonded to 1 Zn of the surface. It donates 1 hydrogen bond.", "structure_from": "r²SCAN+rVV10 in our DFT code relaxed it, after a search with a learned potential. It's the lowest structure found in which the adsorbate stays whole, and its reactions, which may lead lower, weren't searched for. In that functional it lies at -1.57 eV from the clean slab and the free adsorbate.", "series": ["Core levels after adsorption of water and the alcohols, ROH, on bare amorphous InGaZnO₄, changing the group R"], "slab": "The slab was cut from a glass that the learned potential PET-MAD-S 1.6 quenched from the melt, and that r²SCAN+rVV10 relaxed to zero stress. Its lower part is held, and carries three split water molecules. That potential placed the water, and annealed the slab, and r²SCAN+rVV10 then chose among several forms. Here its cell has 52 O, 12 Zn, 12 In, 12 Ga, 10 H and C in all, on 1.16 nm², which makes 0.86 of the added species per nm². This is one patch of 1.2 nm² of one glass, whose sites differ from each other and from other patches'.", "definition": "A binding energy is the energy that takes one electron out of that atom's core shell, with the other electrons relaxed and the nuclei held, as in the main line of an X-ray photoelectron spectrum (XPS). It counts from the clean face's vacuum level, with the substrate's own lines held where they are on the clean face, as spectra are aligned in practice. A measured spectrum counts from the sample's Fermi level, and so lies several eV lower, so it's the distances between the lines here, the substrate's included, that compare with one. A shift is this line less the other, so that a positive one is a higher binding energy. Its initial-state part is the change in the depth of the shell's Kohn–Sham level without a hole, and its final-state part is the rest, which is negative where the hole is better screened. Satellites, multiplets and vibrations are left out.", "method": "Plane-wave PAW DFT in VASP 6.6.1, in r²SCAN, HSE06 and PBEsol, all on that one structure, with a cutoff of 450 eV, real-space projectors, Gaussian smearing of 0.05 eV, the Γ point, and the Coulomb kernel cut off across the vacuum. The PAW files are O, Zn, In_d, Ga_d, H and C. Each energy is the difference of two self-consistent total energies, with and without the hole (ΔSCF). The hole is spherical and has no spin, and the rest of the core is frozen. The runs have no spin. The electron leaves the slab. Our own classical correction turns the thin slab, with a hole in every cell, into a thick solid with one hole. It treats the hole as a charge in a layered dielectric (after Komsa and Pasquarello, Phys. Rev. Lett. 110, 095505, 2013), whose permittivity is the slab's own answer to a field in r²SCAN. With a hole the bands' fillings are held, with few or no empty bands, so VASP's warnings of too few bands and of their order are expected. The energy is minimised until a step gains under 3 meV, or for at most 16 steps (twice, if those still gain over 30), in PBEsol from the ground state's orbitals, and then in each other functional from the last one's. That aims at the state which grows out of the ground state, though where the hole pulls an empty level down, electrons can drift into it. Charges are Bader's, from critic2, and count the hole's own. They're only a rough guide to a shift, since a hole makes its atom's basin swell, and the border between two atoms of one element moves easily. So a species' gain of Bader electrons overstates what the hole draws from the slab, most of all where its atom is bonded to the surface. A bond here is a distance within about 0.4 Å of the sum of two covalent radii.", "scale": "The calculation gives only differences, so each functional is made to match one measured line of each element, which no shift depends on: O 1s at 539.9 eV in H2O gas (as given by Ozaki et al., 2016); C 1s at 290.84 eV in CH4 gas (as given by Wang and Chong, 2025); Zn 2p3/2 at 1021.8 eV from the Fermi level in zinc (as given by the X-Ray Data Booklet), with HSE06 made to match r²SCAN on ZnMe2 gas instead; Ga 2p3/2 at 1116.4 eV from the Fermi level in gallium (as given by the X-Ray Data Booklet), with HSE06 made to match r²SCAN on GaMe3 gas instead; In 3d5/2 at 443.9 eV from the Fermi level in indium (as given by the X-Ray Data Booklet), with HSE06 made to match r²SCAN on InMe3 gas instead. ", "known_errors": "Our lab check was on OH, water and small molecules on oxides, half of them on TiO₂. r²SCAN missed 14 measured shifts between two lines of one element in one sample by 0.30 eV on average, or 11% of their mean size (HSE06 by 0.31 eV and PBEsol by 0.29 eV), and by 1.1 at most, and had the right sign in 14 of the 14 of 0.2 eV or more. It missed 4 distances between lines of unlike elements by 0.34 eV on average, or 0.16% (HSE06 by 0.26 eV and PBEsol by 0.53 eV), and by 0.5 at most. That met our own marks. It had no case like this one, with such a species on this sort of substrate, so these values' errors may be larger. The scale of Zn, Ga and In is set in a metallic crystal, and carries over to other materials less well. On such scales r²SCAN's binding energies of gases were off from measurements by -0.1 to +0.1 eV for Sn, -1.2 to -0.3 eV for Ti, -1.1 to -0.3 eV for Cr, +0.3 to +0.4 eV for Fe and +0.2 to +0.9 eV for Co (at most 0.3%), and no other element was tested. A distance between such a line and another element's has that error too, and shifts between like compounds should be surer. On the molecules by which we chose the PAW files, r²SCAN's shifts differed on average from those of all-electron PySCF, whose whole core relaxes, by 0.03 eV for O (2%; 8 molecules; 0.05 eV in the final-state part alone), 0.05 eV for C (1%; 10 molecules; 0.03 eV in the final-state part alone), 0.14 eV for Zn (6%; 3 molecules; 0.29 eV in the final-state part alone), 0.04 eV for Ga (2%; 4 molecules; 0.29 eV in the final-state part alone) and 0.04 eV for In (2%; 3 molecules; 0.08 eV in the final-state part alone). In tests on a few insulators and semiconductors, a line moved by 0.03 eV on average and 0.16 at most with the holes twice as far apart, at the same coverage (21 holes, in PBEsol); by 0.03 eV on average and 0.10 at most with a thicker slab (9 holes, in PBEsol); by 0.01 eV on average and 0.08 at most with a finer k-mesh (15 holes, in PBEsol); by 0.03 eV on average and 0.13 at most with a cutoff of 600 eV and exact projectors (9 holes, in r²SCAN). Between our thin slabs of one compound, the distance of the substrate's own lines from each other varies by up to about 0.4 eV (0.7 in SrTiO₃). No shift of a surface species from a free molecule was checked against measurements, and such a one also has the error of the face's vacuum level. The lines are for this coverage, and include the field of the species in the other cells. In three PBEsol tests outside metals, a quarter of the coverage moved a line by 0.14 to 0.37 eV, or 14 to 27% of the species' change to the vacuum level. A line also depends on its structure: bonds 0.02 Å shorter moved one molecule's Hf 4f by 0.22 eV.", "substrate": {"about": "Its own lines are of a hole on one atom near the clean slab's middle, which is only 5 Å under its outermost atoms, moved by their initial-state shifts to the mean of that element's atoms there.", "binding_energy_eV": {"In 3d5/2": {"r²SCAN": 450.38, "HSE06": 450.5, "PBEsol": 450.19}, "Ga 2p3/2": {"r²SCAN": 1123.01, "HSE06": 1123.15, "PBEsol": 1122.76}, "Zn 2p3/2": {"r²SCAN": 1027.16, "HSE06": 1027.3, "PBEsol": 1027.0}, "O 1s": {"r²SCAN": 536.04, "HSE06": 536.05, "PBEsol": 536.09}}, "standard_deviation_of_those_atoms'_levels_in_r²SCAN_eV": {"In": 0.25, "Ga": 0.2, "Zn": 0.23, "O": 0.27}, "electronic_permittivity_in_the_slab's_middle_in_r²SCAN": 4.2, "change_of_the_vacuum_level_from_the_clean_face's_in_r²SCAN_eV": -0.68}, "lines": [{"line": "O 1s", "atom": "O1", "which_is": "O in MeOH, bonded to H and C, and to Zn of the surface", "atoms_like_it_with_itself": 1, "bond_lengths_ang": {"H": [1.02], "C": [1.44], "surface Zn": [2.02]}, "hydrogen_bonds": ["donated to O, 1.62 Å from the H"], "height_over_the_clean_face's_outermost_heavy_atom_ang": 0.2, "binding_energy_eV": {"r²SCAN": 539.08, "HSE06": 539.14, "PBEsol": 539.05}, "shifts": [{"from": "the substrate's own line", "eV": {"r²SCAN": 3.05, "HSE06": 3.09, "PBEsol": 2.96}, "initial-state_part_in_r²SCAN_eV": 1.56, "final-state_part_in_r²SCAN_eV": 1.49}, {"from": "free MeOH's O bonded to H and C", "eV": {"r²SCAN": -0.02, "HSE06": 0.04, "PBEsol": -0.13}, "initial-state_part_in_r²SCAN_eV": 2.15, "final-state_part_in_r²SCAN_eV": -2.17}], "in_r²SCAN": {"bader_charge_without_and_with_the_hole_e": [-1.23, -0.74], "species'_gain_of_bader_electrons_with_the_hole": 0.22, "correction_for_the_hole's_images_already_included_eV": 2.87}}, {"line": "C 1s", "atom": "C2", "which_is": "C in MeOH, bonded to 3 H and O", "atoms_like_it_with_itself": 1, "bond_lengths_ang": {"H": [1.09, 1.09, 1.09], "O": [1.44]}, "height_over_the_clean_face's_outermost_heavy_atom_ang": 1.3, "binding_energy_eV": {"r²SCAN": 292.7, "HSE06": 292.8, "PBEsol": 292.54}, "shifts": [{"from": "free MeOH's C bonded to 3 H and O", "eV": {"r²SCAN": 0.19, "HSE06": 0.27, "PBEsol": 0.06}, "initial-state_part_in_r²SCAN_eV": 1.47, "final-state_part_in_r²SCAN_eV": -1.28}], "in_r²SCAN": {"bader_charge_without_and_with_the_hole_e": [0.47, -0.61], "species'_gain_of_bader_electrons_with_the_hole": 0.13, "correction_for_the_hole's_images_already_included_eV": 3.06}}, {"line": "Zn 2p3/2", "atom": "Zn3", "which_is": "surface Zn bonded to 3 O, and to O of the species", "atoms_like_it_with_itself": 1, "bond_lengths_ang": {"O": [1.89, 1.96, 2.02], "species O": [2.02]}, "height_over_the_clean_face's_outermost_heavy_atom_ang": -1.6, "binding_energy_eV": {"r²SCAN": 1027.49, "HSE06": 1027.64, "PBEsol": 1027.35}, "shifts": [{"from": "the substrate's own line", "eV": {"r²SCAN": 0.33, "HSE06": 0.34, "PBEsol": 0.35}, "initial-state_part_in_r²SCAN_eV": 0.09, "final-state_part_in_r²SCAN_eV": 0.24}], "in_r²SCAN": {"bader_charge_without_and_with_the_hole_e": [1.31, 1.91], "correction_for_the_hole's_images_already_included_eV": 2.57}}], "agreement_of_the_functionals": {"shifts_whose_sign_they_agree_on": 2, "shifts_whose_sign_they_disagree_on": 0, "other_shifts_within_0.1_eV_of_zero_in_one_or_more": 2, "their_mean_span": "0.13 eV, or 15% of the shifts' mean size"}, "clean_face's_top_atoms'_binding_energies_in_r²SCAN_eV": ["Zn bonded to 3 O, 3.0 Å deep: 1027.48", "Zn bonded to 3 O, 1.9 Å deep: 1028.13", "O bonded to Ga and In, 0.0 Å deep: 535.19", "O bonded to 2 Ga and Zn, 3.1 Å deep: 536.43", "O bonded to Zn and 2 Ga, 0.9 Å deep: 537.14", "O bonded to Ga, Zn and In, 2.0 Å deep: 536.06", "O bonded to Ga, Zn and In, 2.1 Å deep: 536.50", "O bonded to 3 Ga, 2.8 Å deep: 535.98", "O bonded to 3 Ga, 1.5 Å deep: 537.15", "O bonded to 2 Ga, 0.4 Å deep: 535.70"], "structure": {"about": "In Å, with z along the outward normal. The atoms with lines are numbered, and the rest of the species and the slab's nearest atoms follow.", "cell_ang": [[10.829, 0.0, 0.0], [0.318, 10.751, 0.0], [0.0, 0.0, 24.0]], "atoms": ["O1 0.00 0.00 0.00", "C2 -0.34 0.85 1.11", "Zn3 0.03 0.88 -1.82", "H -0.20 0.30 2.04", "H 0.33 1.71 1.09", "H -1.37 1.19 1.03", "H -0.65 -0.78 -0.04", "O -1.72 -1.91 -0.51", "O 0.35 2.72 -2.12", "O -1.84 0.67 -2.38", "O 1.34 -0.40 -2.69", "Ga -2.27 -1.06 -2.07", "Ga -0.71 -3.15 -1.43", "O 1.12 -3.14 -1.03", "Ga 0.85 -0.72 -4.46", "In 1.60 2.79 -3.88", "O -1.03 -2.22 -2.99", "O 0.94 1.07 -5.01", "Zn 2.30 -1.90 -1.70", "Zn 3.35 0.42 -2.53", "Ga -0.76 4.16 -2.47", "O 3.16 2.26 -2.50", "In -2.62 1.97 -3.87"]}, "run_times": ["the ground state of a slab in VASP, in PBEsol and then r²SCAN and then HSE06, with its answer to a field (99 atoms): 1,496 s on 16 vCPUs (Intel Xeon).", "a core hole of a slab in VASP, in PBEsol and then r²SCAN and then HSE06, 3 runs (99 atoms): 1,013 to 1,146 s each on 16 vCPUs (AMD EPYC)."]}